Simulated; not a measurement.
{"formula": "BaLaAuTe2Se", "space_group": "Cmcm", "property": "electronic permittivity and Born charges", "method": {"name": "HSE06 perturbation theory, with the ions held, on the structure from r²SCAN+rVV10", "program": "dft", "known_error": "In our tests of HSE06 on 19 crystals without moments, the electronic permittivity was typically 2% from the measured one, and at worst 35% too low."}, "notes": ["The indices and the reflectance, at normal incidence, hold well below the gap and above the vibrations, and the polarisability is by Clausius and Mossotti's relation. A single permittivity is a mean over directions, and the single index and the reflectance follow from the mean electronic permittivity. The principal indices are listed lowest first, and the birefringence is their spread.", "Tensors have x along a and y in the plane of a and b, and a Born tensor is that of the atom at its site's listed position, with a row for each direction of the field.", "The structure's stability wasn't tested in HSE06.", "The values leave out spin–orbit coupling.", "The remaining notes are on the crystal's structure and ground state.", "Without spin–orbit coupling, a narrow gap in r²SCAN+rVV10 of a compound of Sb, Te, Hg or Tl can be too wide as well as too narrow.", "With spin–orbit coupling a gap in r²SCAN+rVV10 is usually too narrow, so it needn't be nearer the real one than the gap without."], "caution": "Some of these results are doubtful; see the notes after them.", "values": {"electronic_permittivity": 7.93, "refractive_index": 2.82, "principal_refractive_indices": [2.771, 2.828, 2.852], "birefringence": 0.081, "reflectance_below_the_gap": 0.227, "electronic_polarisability_Å3_per_formula_unit": 31.4, "electronic_permittivity_tensor": [[8.13, 0, 0], [0, 7.68, 0], [0, 0, 8.0]], "born_charges_e": [{"site": "Ba", "mean": 3.01, "tensor": [[2.64, 0, 0], [0, 3.52, 0], [0, 0, 2.85]]}, {"site": "La", "mean": 3.82, "tensor": [[4.29, 0, 0], [0, 2.68, 0.78], [0, 0.42, 4.5]]}, {"site": "Au", "mean": 0.82, "tensor": [[1.1, 0, 0], [0, 0.8, 0], [0, 0, 0.55]]}, {"site": "Te", "mean": -2.4, "tensor": [[-2.59, 0, 0], [0, -2.33, 0.24], [0, 0.38, -2.28]]}, {"site": "Se", "mean": -2.84, "tensor": [[-2.84, 0, 0], [0, -2.34, 0], [0, 0, -3.35]]}]}, "structure": {"cell": {"a": 4.509, "b": 14.891, "c": 11.219}, "sites": [["Ba", "4c", 0, 0.2661, 0.25], ["La", "4a", 0, 0, 0], ["Au", "4c", 0, 0.5305, 0.25], ["Te", "8f", 0, 0.3518, 0.5605], ["Se", "4c", 0, 0.9263, 0.25]], "relaxed_in": "r²SCAN+rVV10", "starting_structure": "a calculated one from the Open Quantum Materials Database"}, "ground_state": {"method": "r²SCAN+rVV10", "program": "dft", "energy_above_hull_meV_per_atom": 19, "magnetic_order": "none"}, "notes_on_the_results": {"notes": ["Those differ slightly, which adds to the error of any difference between the runs, and can by itself fail a check.", "The field's first k-mesh was too coarse, so HSE06's response is from a finer one.", "Where the gap without exact exchange is narrow or closed, as it is here, HSE06's electronic permittivity can be far off."]}, "run_times": {"this_property": ["HSE06 single point (12 atoms, 24 k-points): 25 s on 16 vCPUs (AMD EPYC).", "HSE06 DFPT permittivity and Born charges with their ground state (12 atoms, 24 k-points): 27 min on 32 vCPUs (AMD EPYC).", "r²SCAN DFPT permittivity and Born charges with their ground state (12 atoms, 24 k-points): 1.9 min on 16 vCPUs (AMD EPYC).", "r²SCAN DFPT permittivity and Born charges with their ground state (12 atoms, 81 k-points, further k-points of its own for the field's response): 61 s on 16 vCPUs (AMD EPYC).", "HSE06 DFPT permittivity and Born charges with their ground state (12 atoms, 96 k-points, further k-points of its own for the field's response): 7.5 min on 32 vCPUs (AMD EPYC).", "Together these used 19 vCPU-hours."]}}